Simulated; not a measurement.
{"subject": "A step of wet etching: the Si–Si bond of Si(OH)–Si at a corner of a ten-atom cage cut from silicon and capped with H, as on a (111) face, attacked in water by HO₂⁻, as an oxidant, with 3 further water molecules", "context": "The cluster is a free molecule that stands for one site of silicon, with no lattice to hold it. The etchant is met in the SC-1 clean. Clusters and etchants are crossed systematically, so this needn't be a workable etch, and one step's rate isn't a film's etch rate.", "cluster_smiles": "O[Si:1]12[SiH2][SiH]3[SiH2][SiH]([SiH2][SiH]([SiH2]3)[SiH2:2]1)[SiH2]2", "etchant_smiles": "[O-:3][OH:4]", "numbered_atoms": "1 is the centre, 2 leaves it, and 3 or an atom like it attacks, and parts from 4. Protons on N, O, S and halogens are free to move, so the names are of the starting forms.", "total_charge": -1, "method": {"search": "A learned potential (OrbMol-v2), with a correction for the solvent that we fitted to DFT, searched at random for the complexes, intermediates and saddles, with protons passing directly or by way of the other molecules. It kept only paths on which the named etchant breaks the named bond, though a water may bind the centre too, and which leave the cluster's other bonds whole. So an attack by another of the molecules, on another bond or on a capping group may be faster. Most of that search ran on a quicker network that we taught to copy the potential, which then refined the lowest. All structures are closed shells, so no path by way of radicals, or of the solid's own electrons and holes, was searched.", "structures_and_vibrations": "B3LYP-D4 in PySCF, in a C-PCM continuum of water with SMD's radii (but at least 2 Å for metals), then converged the lowest candidates, followed each saddle downhill to both its ends by relaxations in short steps, and gave the vibrations, by differences of its forces. Its basis is def2-SVP on H to F, and def2-TZVP on heavier atoms without the main groups' f functions, with diffuse functions on N, chalcogens and halogens. Every structure, vibration and energy here is from DFT or beyond. ", "energies": "Final energies are single points by PySCF, in the def2-TZVPD basis with density fitting, in SMD's continuum of water at 25 °C, with SMD18's radii for Br and I and at least 2 Å for each metal. Elements past Kr have def2's scalar-relativistic core potentials, and there is no other relativity, no spin–orbit coupling and no counterpoise correction. The second continuum is C-PCM, with 1.2 times the van der Waals radii (1.32 Å for H, and at least 2.4 Å for metals) and no surface tensions. The values in a vacuum are on the same structures. There most ions with two or more negative charges don't bind their last electrons, which only the basis holds in. CCSD(T) is a composite estimate of its basis limit in a vacuum, with ωB97M-V's solvation energy added: Hartree–Fock in quadruple zeta, MP2's correlation extrapolated from triple and quadruple zeta (both by PySCF), and Psi4's DLPNO-CCSD(T) less its local MP2 in triple zeta, with its normal cut-offs, but for a tight one on pairs and looser ones on triples. The bases are jun-cc-pV(n+d)Z for H, B to F and Al to Cl, cc-pwCVnZ for the d block, and aug-cc-pwCVnZ less its highest diffuse shell for the heavier p block, with core potentials from Cu on. The d block's outer cores and the heavier p block's d shells are correlated, and other cores are frozen. On 14 small reactions of ours, the local approximation was 0.014 eV (0.6% of their mean size) from canonical CCSD(T) on average, and at most 0.04 eV (3%), and bound every complex a little too weakly.", "charges_and_bond_orders": "Charges, Wiberg's bond orders (both in intrinsic atomic orbitals) and frontier levels are ωB97M-V's in SMD. Atoms are numbered by their lines in that point's own structure, and angles are in degrees.", "free_energies": "A free energy adds to each method's energy the zero-point and thermal terms of a rigid rotor and harmonic oscillator, with Grimme's free-rotor entropy for soft modes, at 1 mol/L. Each state is the lowest arrangement that was found for it, with no symmetry number or entropy of conformers, so values are for one bond. Changes of conformer and of hydrogen bonds, the moves of protons away from an intermediate's centre or within the reactants' and products' complexes, and a metal's uptake of water are all taken to be fast.", "barriers_and_rates": "The barrier is the largest rise in free energy along the path, from the separate reactants, their complex, or any intermediate that is reached before that rise's top. B3LYP-D4, with estimated thermal terms, judges which minima off the path are so reached. But where such a minimum seemed deep enough to raise the barrier, and its way in lay within about 30 kJ/mol of that top, ωB97M-V at 25 °C settles it for all methods. Every method's barrier is along the path that is lowest by ωB97M-V, which needn't be its own lowest. Rates are Eyring's, with no tunnelling or recrossing. The continuum is that of pure water at 25 °C at every temperature, which is a rough stand-in for a hot or concentrated bath, and its own entropy is counted in the energy. Bringing molecules together costs a gas's entropy here, so a barrier from the separate reactants probably grows too fast with temperature, by roughly 15 kJ/mol in 100 K, and these rates give no reliable activation energy."}, "known_errors": "These calculations missed their check against measurements, in every method. On 31 measured rates of molecules in water, ωB97M-V's barriers are 13 kJ/mol (17%) off on average, which is over a hundredfold in rate. It orders 49 of 53 clearly different pairs of molecules' rates rightly, but its differences are about as far off as the measured ones are large. Against 19 etch rates of Si, Ge and their compounds, each taken as one site's barrier, it's 27 kJ/mol (30%) off, and orders only 16 of 21 clear pairs rightly, so it doesn't predict selectivities. Its 22 activation energies are 30 kJ/mol (51%) too low on average. No molecule tested an oxidation, fluoride's attack on Si, or any bond of Si or Ge but Si–O, and nothing tested HfO₂, ZrO₂, a low-k film or any III–V compound but AlN. For Si–Si and Si–H bonds, ωB97M-V's barriers are 4 kJ/mol (5%) off on average against five etch rates of silicon, in baths with no oxidant. In our oxidations by peroxides, ωB97M-V is on average 14 kJ/mol (about 12% of the barrier) above CCSD(T) at 100 highest saddles whose O–O is over 1.7 Å, by up to 49, but on average level with it at 292 shorter ones. So a barrier with a long O–O is probably too high, and its choice between two mechanisms with unlike O–O lengths is unreliable. The products' complex is the lowest oxidised form that was found, which may lie further steps beyond the last saddle. In our own tests, three new searches in place of the one, with an earlier and less thorough way of following them up, moved 102 barriers by 4 kJ/mol (6%) on average, 13 of them by over 10, and by at most 26. Converging and vibrating the structures again in a triple-zeta basis on every atom moved 21 smaller cases' barriers by 1.2 kJ/mol (1.4%) on average, and by at most 4. The forces leave out the grid's response. Adding it, on a finer grid, moved 34 structures' free energies by 0.3 kJ/mol on average (0.4% of a typical barrier), and by at most 3.", "separate_reactants": {"about": "The zero of every level is the cluster alone at 1 mol/L, and the etchant together with its waters at 1 mol/L, each in the continuum. The etchant's waters are arranged as in a further search, for forms with fewer hydrogen bonds, whose softer vibrations lower the free energy. ", "cluster": {"centre": "Si2", "centre's_charge": 0.55, "centre's_neighbours": [{"atoms": "Si2–Si10", "group": "SiH₂(Si), which leaves", "length_ang": 2.346, "bond_order": 0.97, "charge": 0.21}, {"atoms": "Si2–O1", "group": "OH", "length_ang": 1.681, "bond_order": 0.74, "charge": -0.9, "hydrogen_bonds_accepted": 0, "angle_from_the_leaving_atom": 106}, {"atoms": "Si2–Si3", "group": "SiH₂(Si)", "length_ang": 2.354, "bond_order": 0.95, "charge": 0.19, "angle_from_the_leaving_atom": 109}, {"atoms": "Si2–Si11", "group": "SiH₂(Si)", "length_ang": 2.354, "bond_order": 0.95, "charge": 0.19, "angle_from_the_leaving_atom": 109}], "highest_filled_eV": -9.051, "lowest_empty_eV": 0.163}, "etchant_with_its_waters": {"molecules": "HO₂⁻ + 3 H₂O", "highest_filled_eV": -8.871, "imaginary_modes_counted_as_real_per_cm": ["54i"]}}, "mechanism": "oxidation in several steps", "lowest_path_found": [{"point": "the reactants' complex", "molecules": "Si₁₀H₁₅O⁻ + H₂O₂ + 3 H₂O", "free_energy_at_25_C_kJ_per_mol": {"ωB97M-V": 3.4, "PBE0-D3(BJ)": -1.5, "r²SCAN-D4": -6.1, "LC-ωPBE-D3(BJ)": 8.5, "ωB97M-V in C-PCM": -4.9}, "energy_without_thermal_terms_by_ωB97M-V_kJ_per_mol": -71.9, "centre": "Si2", "centre's_charge": 0.61, "centre's_neighbours": [{"atoms": "Si2–Si10", "group": "SiH₂(Si), which leaves", "length_ang": 2.362, "bond_order": 0.92, "charge": 0.15}, {"atoms": "Si2–O1", "group": "O", "length_ang": 1.621, "bond_order": 0.89, "charge": -1.0, "hydrogen_bonds_accepted": 3, "angle_from_the_leaving_atom": 112}, {"atoms": "Si2–Si3", "group": "SiH₂(Si)", "length_ang": 2.362, "bond_order": 0.92, "charge": 0.16, "angle_from_the_leaving_atom": 107}, {"atoms": "Si2–Si11", "group": "SiH₂(Si)", "length_ang": 2.362, "bond_order": 0.92, "charge": 0.16, "angle_from_the_leaving_atom": 107}], "imaginary_modes_counted_as_real_per_cm": ["9i"]}, {"point": "saddle 1", "what": "Between the two ends of its descents, Si2–O12 forms.", "unstable_mode_per_cm": "118i", "that_mode_mostly_changes": ["Si2–O12"], "free_energy_at_25_C_kJ_per_mol": {"ωB97M-V": 39.6, "PBE0-D3(BJ)": 42.8, "r²SCAN-D4": 35.1, "LC-ωPBE-D3(BJ)": 48.6, "ωB97M-V in C-PCM": 35.2}, "energy_without_thermal_terms_by_ωB97M-V_kJ_per_mol": -38.0, "centre": "Si2", "centre's_charge": 0.62, "centre's_neighbours": [{"atoms": "Si2–Si10", "group": "SiH₂(Si), which leaves", "length_ang": 2.407, "bond_order": 0.85, "charge": 0.11}, {"atoms": "Si2–O1", "group": "OH", "length_ang": 1.683, "bond_order": 0.73, "charge": -0.9, "hydrogen_bonds_accepted": 1, "angle_from_the_leaving_atom": 97}, {"atoms": "Si2–Si3", "group": "SiH₂(Si)", "length_ang": 2.343, "bond_order": 0.96, "charge": 0.21, "angle_from_the_leaving_atom": 100}, {"atoms": "Si2–Si11", "group": "SiH₂(Si)", "length_ang": 2.349, "bond_order": 0.94, "charge": 0.19, "angle_from_the_leaving_atom": 100}, {"atoms": "Si2–O12", "group": "O(O)", "length_ang": 2.428, "bond_order": 0.15, "charge": -0.54, "hydrogen_bonds_accepted": 2, "angle_from_the_leaving_atom": 175}]}, {"point": "intermediate 1", "what": "an adduct", "molecules": "Si₁₀H₁₇O₃⁻ + 3 H₂O", "free_energy_at_25_C_kJ_per_mol": {"ωB97M-V": 12.9, "PBE0-D3(BJ)": 20.8, "r²SCAN-D4": 10.4, "LC-ωPBE-D3(BJ)": 35.0, "ωB97M-V in C-PCM": 1.8}, "energy_without_thermal_terms_by_ωB97M-V_kJ_per_mol": -65.7, "centre": "Si2", "centre's_charge": 0.83, "centre's_neighbours": [{"atoms": "Si2–Si10", "group": "SiH₂(Si), which leaves", "length_ang": 2.363, "bond_order": 0.89, "charge": 0.15}, {"atoms": "Si2–O1", "group": "OH", "length_ang": 1.695, "bond_order": 0.7, "charge": -0.92, "hydrogen_bonds_accepted": 0, "angle_from_the_leaving_atom": 118}, {"atoms": "Si2–Si3", "group": "SiH₂(Si)", "length_ang": 2.539, "bond_order": 0.68, "charge": 0.01, "angle_from_the_leaving_atom": 92}, {"atoms": "Si2–Si11", "group": "SiH₂(Si)", "length_ang": 2.373, "bond_order": 0.87, "charge": 0.15, "angle_from_the_leaving_atom": 120}, {"atoms": "Si2–O12", "group": "O(O)", "length_ang": 1.848, "bond_order": 0.45, "charge": -0.55, "hydrogen_bonds_accepted": 1, "angle_from_the_leaving_atom": 94}]}, {"point": "saddle 2", "what": "Between the two ends of its descents, Si10–O12 forms, Si2–Si10 breaks, O12–O13 breaks and H17 moves from O1 to O13.", "unstable_mode_per_cm": "308i", "that_mode_mostly_changes": ["O12–O13", "Si10–O12"], "free_energy_at_25_C_kJ_per_mol": {"ωB97M-V": 30.3, "PBE0-D3(BJ)": 25.6, "r²SCAN-D4": 0.8, "LC-ωPBE-D3(BJ)": 59.5, "ωB97M-V in C-PCM": 18.9}, "energy_without_thermal_terms_by_ωB97M-V_kJ_per_mol": -45.7, "centre": "Si2", "centre's_charge": 0.85, "centre's_neighbours": [{"atoms": "Si2–Si10", "group": "SiH₂(O)(Si), which leaves", "length_ang": 2.559, "bond_order": 0.6, "charge": 0.1}, {"atoms": "Si2–O1", "group": "OH", "length_ang": 1.748, "bond_order": 0.57, "charge": -0.91, "hydrogen_bonds_accepted": 1, "angle_from_the_leaving_atom": 159}, {"atoms": "Si2–Si3", "group": "SiH₂(Si)", "length_ang": 2.361, "bond_order": 0.9, "charge": 0.14, "angle_from_the_leaving_atom": 95}, {"atoms": "Si2–Si11", "group": "SiH₂(Si)", "length_ang": 2.375, "bond_order": 0.89, "charge": 0.13, "angle_from_the_leaving_atom": 93}, {"atoms": "Si2–O12", "group": "O(O)(Si)", "length_ang": 1.739, "bond_order": 0.62, "charge": -0.57, "hydrogen_bonds_accepted": 0, "angle_from_the_leaving_atom": 66}], "other_changing_bonds": [{"atoms": "Si10–O12", "length_ang": 2.445, "bond_order": 0.16}, {"atoms": "O12–O13", "length_ang": 1.586, "bond_order": 0.84}]}, {"point": "the products' complex", "molecules": "Si₁₀H₁₅O₂⁻ + 4 H₂O", "free_energy_at_25_C_kJ_per_mol": {"ωB97M-V": -498.5, "PBE0-D3(BJ)": -473.9, "r²SCAN-D4": -493.2, "LC-ωPBE-D3(BJ)": -481.5, "ωB97M-V in C-PCM": -507.5}, "energy_without_thermal_terms_by_ωB97M-V_kJ_per_mol": -574.0, "centre": "Si2", "centre's_charge": 1.13, "centre's_neighbours": [{"atoms": "Si2–Si10", "group": "SiH₂(O)(Si), which leaves", "length_ang": 3.216, "bond_order": 0, "charge": 0.89}, {"atoms": "Si2–O1", "group": "O", "length_ang": 1.599, "bond_order": 0.95, "charge": -1.01, "hydrogen_bonds_accepted": 3}, {"atoms": "Si2–Si3", "group": "SiH₂(Si)", "length_ang": 2.362, "bond_order": 0.89, "charge": 0.12}, {"atoms": "Si2–Si11", "group": "SiH₂(Si)", "length_ang": 2.371, "bond_order": 0.88, "charge": 0.1}, {"atoms": "Si2–O12", "group": "O(Si)", "length_ang": 1.664, "bond_order": 0.67, "charge": -1.01, "hydrogen_bonds_accepted": 0}]}], "barrier": {"at_25_C_kJ_per_mol": {"ωB97M-V": 39.6, "PBE0-D3(BJ)": 44.3, "r²SCAN-D4": 41.2, "LC-ωPBE-D3(BJ)": 59.5, "ωB97M-V in C-PCM": 40.1}, "range_over_the_methods_kJ_per_mol": 19.9, "that_range_as_percent_of_ωB97M-V's_barrier": 50, "by_ωB97M-V_it_runs": "from the separate reactants to saddle 1", "its_parts_by_ωB97M-V_kJ_per_mol": {"energy_in_a_vacuum": -122.5, "the_continuum": 84.5, "zero_point_energy": 12.9, "thermal_enthalpy": -4.9, "minus_T_times_entropy": 69.6}, "the_same_rise_by_the_structures'_B3LYP-D4_kJ_per_mol": 48.9}, "rates": [{"celsius": 25, "barrier_by_ωB97M-V_kJ_per_mol": 39.6, "log10_of_the_rate_per_second_with_1_mol_per_L_of_etchant": {"ωB97M-V": 5.9, "PBE0-D3(BJ)": 5.0, "r²SCAN-D4": 5.6, "LC-ωPBE-D3(BJ)": 2.4, "ωB97M-V in C-PCM": 5.8}, "log10_of_the_dilute_rate_constant_from_the_separate_reactants_by_ωB97M-V_L_per_mol_s": 5.9}, {"celsius": 80, "barrier_by_ωB97M-V_kJ_per_mol": 52.1, "log10_of_the_rate_per_second_with_1_mol_per_L_of_etchant": {"ωB97M-V": 5.2, "PBE0-D3(BJ)": 4.7, "r²SCAN-D4": 5.8, "LC-ωPBE-D3(BJ)": 2.2, "ωB97M-V in C-PCM": 5.8}}], "net_reaction": {"about": "That bond's reaction with the neutral reagent, between separate molecules in the continuum with no explicit water, each at 1 mol/L but for water, which is pure. The path's own products may differ from these, as by taking up water. Against eight measured equilibria, ωB97M-V's net reactions are 28 kJ/mol (109%) too favourable for the four in which HF replaces a borate's OH, and 6 (47%) off on average for the rest.", "smiles": "OO + O[Si]12[SiH2][SiH]3[SiH2][SiH]([SiH2][SiH]([SiH2]3)[SiH2]1)[SiH2]2 >> O + O[Si]12O[SiH2][SiH]3[SiH2][SiH]([SiH2][SiH]([SiH2]3)[SiH2]1)[SiH2]2", "free_energy_at_25_C_kJ_per_mol": {"ωB97M-V": -499.2, "PBE0-D3(BJ)": -472.6, "r²SCAN-D4": -487.7, "LC-ωPBE-D3(BJ)": -488.0, "CCSD(T)": -504.8, "ωB97M-V in C-PCM": -501.5}, "energy_without_thermal_terms_by_ωB97M-V_kJ_per_mol": -513.9}, "other_saddles_or_held_points": {"about": "These are the structures' own B3LYP-D4 energies, with no thermal terms, above the reactants' complex. None is on the paths above.", "list": [{"between": ["the reactants' complex", "an intermediate with the bond whole"], "is_a_saddle": true, "energy_kJ_per_mol": 42.0, "changing_bonds_ang": ["Si–O 2.66"]}, {"between": ["the products' complex", "an intermediate with the bond whole"], "is_a_saddle": true, "energy_kJ_per_mol": 67.4, "changing_bonds_ang": ["Si–Si 2.48", "Si–O 2.49", "O–O 1.64"]}]}, "starts_in_the_search": 8949, "series": ["A bond at a corner of a ten-atom cage cut from silicon and capped with H, as on a (111) face, in which what changes is the centre's groups", "Si–Si bonds of a centre with OH in cages cut from silicon, in which what changes is the site", "M(OH)–M′ in a ten-atom cage, as on a (111) face, in which what changes is the elements", "Si(OH)–Si at a corner of a ten-atom cage cut from silicon and capped with H, as on a (111) face with each etchant"], "structures_ang": {"the separate cluster": ["O -0.204 -1.137 -3.693", "Si -0.153 -0.662 -2.081", "Si -1.852 0.890 -1.586", "Si -1.662 1.619 0.638", "Si -1.861 -0.221 2.080", "Si -0.174 -1.782 1.607", "Si 1.921 -0.771 1.915", "Si 2.133 1.068 0.473", "Si 0.438 2.621 0.945", "Si 1.940 0.347 -1.755", "Si -0.368 -2.497 -0.622", "H -1.012 -1.572 -4.009", "H -1.753 2.056 -2.509", "H -3.186 0.258 -1.796", "H -2.740 2.609 0.932", "H -3.199 -0.854 1.909", "H -1.745 0.231 3.494", "H -0.305 -2.957 2.518", "H 2.060 -0.318 3.327", "H 3.004 -1.756 1.640", "H 3.468 1.706 0.664", "H 0.571 3.803 0.047", "H 0.571 3.095 2.350", "H 3.023 -0.627 -2.067", "H 2.088 1.509 -2.676", "H 0.688 -3.506 -0.920", "H -1.691 -3.151 -0.827"], "the reactants' complex": ["O 0.089 1.748 1.007", "Si 0.015 0.308 0.266", "Si 2.057 -0.248 -0.782", "Si 1.979 -2.335 -1.856", "Si 0.302 -2.303 -3.496", "Si -1.767 -1.823 -2.499", "Si -2.253 -3.500 -0.932", "Si -0.591 -3.537 0.723", "Si 1.471 -4.007 -0.292", "Si -0.487 -1.439 1.775", "Si -1.649 0.255 -1.410", "O -1.733 3.592 0.848", "O -1.572 4.327 2.082", "O -0.382 2.164 3.615", "O 2.094 3.404 0.776", "O 0.733 5.607 1.574", "H 1.288 4.841 1.264", "H 3.164 -0.269 0.220", "H 2.418 0.788 -1.795", "H 3.294 -2.637 -2.497", "H 0.620 -1.271 -4.524", "H 0.239 -3.621 -4.188", "H -2.830 -1.799 -3.547", "H -2.325 -4.826 -1.610", "H -3.582 -3.241 -0.309", "H -0.908 -4.601 1.722", "H 1.415 -5.336 -0.966", "H 2.541 -4.074 0.743", "H 0.542 -1.500 2.856", "H -1.795 -1.182 2.447", "H -2.988 0.557 -0.821", "H -1.386 1.311 -2.432", "H -0.752 4.871 1.905", "H -0.880 2.982 3.425", "H -0.135 1.883 2.694", "H -1.041 2.847 0.918", "H 1.354 2.722 0.862", "H 2.763 3.136 1.423", "H 0.678 6.205 0.813"], "saddle 1": ["O 0.642 2.221 -1.773", "Si 0.208 0.861 -0.880", "Si -1.969 0.117 -1.326", "Si -2.305 -2.043 -0.457", "Si -1.644 -2.153 1.790", "Si 0.653 -1.720 1.977", "Si 1.849 -3.268 0.685", "Si 1.213 -3.006 -1.554", "Si -1.053 -3.586 -1.703", "Si 1.471 -0.747 -2.149", "Si 1.096 0.476 1.260", "O -0.883 2.609 0.404", "O -1.455 3.524 -0.580", "O 2.588 3.681 -0.609", "O 0.870 4.238 1.390", "O -2.758 1.972 2.137", "H 1.395 2.754 -1.399", "H -2.131 0.009 -2.808", "H -3.060 1.001 -0.839", "H -3.756 -2.382 -0.556", "H -2.408 -1.151 2.589", "H -1.961 -3.499 2.348", "H 1.056 -1.845 3.410", "H 3.310 -3.021 0.845", "H 1.575 -4.654 1.160", "H 2.022 -3.916 -2.419", "H -1.506 -3.555 -3.123", "H -1.279 -4.967 -1.191", "H 1.136 -0.641 -3.604", "H 2.934 -0.442 -2.058", "H 2.578 0.646 1.197", "H 0.603 1.389 2.326", "H -0.826 3.386 -1.320", "H 3.299 3.106 -0.287", "H 2.055 3.914 0.200", "H 0.171 3.569 1.065", "H 1.136 3.925 2.267", "H -2.057 2.194 1.448", "H -2.813 1.006 2.136"], "intermediate 1": ["O 2.043 0.100 1.569", "Si 0.847 -0.148 0.395", "Si 1.061 2.355 0.035", "Si -0.186 3.492 -1.613", "Si -2.466 3.126 -1.226", "Si -2.763 0.825 -0.903", "Si -2.163 -0.325 -2.855", "Si 0.044 0.194 -3.452", "Si 0.258 2.515 -3.694", "Si 1.536 -0.607 -1.818", "Si -1.457 0.093 0.913", "O 0.602 -1.927 0.831", "O 1.795 -2.772 0.699", "O 0.718 -2.868 4.837", "O 2.705 -2.102 3.175", "O -0.777 -3.382 2.633", "H 0.339 -2.118 5.320", "H 0.775 3.125 1.296", "H 2.483 2.739 -0.277", "H 0.070 4.965 -1.696", "H -3.306 3.610 -2.360", "H -2.925 3.850 -0.004", "H -4.200 0.542 -0.603", "H -3.094 0.034 -3.964", "H -2.296 -1.795 -2.635", "H 0.350 -0.471 -4.756", "H 1.646 2.829 -4.144", "H -0.666 3.020 -4.751", "H 1.745 -2.052 -2.143", "H 2.849 0.058 -2.089", "H -1.581 1.133 1.980", "H -2.161 -1.110 1.456", "H 2.269 -0.656 2.151", "H 0.084 -3.046 4.093", "H -0.330 -2.806 1.957", "H 3.586 -2.299 3.525", "H 2.050 -2.373 3.871", "H 2.209 -2.677 1.592", "H -1.693 -3.069 2.656"], "saddle 2": ["O -0.059 1.452 -2.288", "Si -0.253 0.137 -1.155", "Si -2.601 0.138 -0.908", "Si -3.421 0.021 1.292", "Si -2.345 1.616 2.631", "Si -0.054 1.134 2.745", "Si 0.251 -1.016 3.618", "Si -0.723 -2.514 2.109", "Si -3.029 -2.112 2.178", "Si 0.069 -2.171 -0.096", "Si 0.896 1.254 0.599", "O 0.350 -1.064 -2.258", "O 0.539 -0.630 -3.772", "O 2.171 2.973 -2.458", "O 3.264 -0.746 -3.810", "O 3.992 1.033 -1.877", "H 0.052 1.065 -3.183", "H -3.230 1.347 -1.527", "H -3.178 -1.028 -1.647", "H -4.889 0.303 1.286", "H -2.545 2.979 2.057", "H -2.938 1.626 4.000", "H 0.613 2.143 3.623", "H 1.710 -1.283 3.767", "H -0.358 -1.129 4.975", "H -0.467 -3.913 2.578", "H -3.561 -2.201 3.569", "H -3.764 -3.123 1.363", "H -0.590 -3.307 -0.820", "H 1.511 -2.571 -0.008", "H 2.282 0.697 0.710", "H 1.085 2.712 0.325", "H 1.532 -0.674 -3.816", "H 3.555 -1.630 -3.539", "H 2.131 3.680 -1.797", "H 1.322 2.467 -2.347", "H 3.562 -0.143 -3.081", "H 3.356 1.778 -2.040", "H 3.762 0.701 -0.996"], "the products' complex": ["O -0.615 1.355 -1.748", "Si -0.247 0.374 -0.540", "Si -1.542 -1.601 -0.553", "Si -0.899 -3.066 1.165", "Si 1.340 -3.677 0.820", "Si 2.721 -1.786 0.986", "Si 2.571 -1.010 3.195", "Si 0.379 -0.364 3.724", "Si -1.130 -2.115 3.302", "Si -0.225 1.522 2.464", "Si 2.065 -0.153 -0.573", "O -0.596 1.071 0.930", "O 1.011 2.436 -3.515", "O -2.637 1.155 -3.422", "O -1.452 3.907 -1.472", "O -1.428 3.503 -4.470", "H 0.451 1.970 -2.823", "H -2.992 -1.276 -0.400", "H -1.393 -2.336 -1.843", "H -1.745 -4.298 1.135", "H 1.482 -4.301 -0.527", "H 1.761 -4.690 1.829", "H 4.135 -2.193 0.731", "H 3.485 0.149 3.401", "H 3.009 -2.096 4.118", "H 0.314 -0.006 5.173", "H -2.523 -1.616 3.484", "H -0.909 -3.185 4.316", "H -1.423 2.178 3.052", "H 0.882 2.517 2.445", "H 2.894 1.070 -0.355", "H 2.417 -0.678 -1.926", "H 1.354 1.728 -4.080", "H -3.446 1.348 -2.926", "H -1.902 1.178 -2.737", "H -1.545 4.087 -2.425", "H -1.139 2.964 -1.468", "H -0.514 3.208 -4.258", "H -1.970 2.727 -4.208"]}, "run_times": ["search by a learned potential (OrbMol-v2) plus a model of solvation (39 atoms): 1,052 s on 32 vCPUs (AMD EPYC).", "convergence of saddles, with the descents to their ends, by B3LYP-D4 in C-PCM water, in PySCF, 4 runs (39 atoms): 2,428 to 3,040 s each on 32 vCPUs (AMD EPYC, Intel Xeon).", "relaxation of the lowest candidates by B3LYP-D4 in C-PCM water, in PySCF, 3 runs (39 atoms): 1,147 to 1,682 s each on 32 vCPUs (AMD EPYC, Intel Xeon).", "vibrations by B3LYP-D4 in C-PCM water, in PySCF, 12 runs (27 to 39 atoms): 783 to 2,319 s each on 32 vCPUs (AMD EPYC, Intel Xeon).", "search by a learned potential (OrbMol-v2) plus a model of solvation, 3 runs (12 to 28 atoms): 60 to 329 s each on 16 vCPUs (AMD EPYC).", "relaxation of the lowest candidates by B3LYP-D4 in C-PCM water, in PySCF, 2 runs (27 to 28 atoms): 78 to 476 s each on 16 vCPUs (AMD EPYC).", "relaxation of the lowest candidates by B3LYP-D4 in C-PCM water, in PySCF, 3 runs (3 to 12 atoms): 17 to 139 s each on 4 vCPUs (AMD EPYC).", "vibrations by B3LYP-D4 in C-PCM water, in PySCF, 3 runs (3 to 12 atoms): 7 to 170 s each on 4 vCPUs (AMD EPYC).", "search by a learned potential (OrbMol-v2) plus a model of solvation, 2 runs (3 to 4 atoms): 10 to 60 s each on 4 vCPUs (AMD EPYC).", "def2-TZVPD single points in PySCF, in four functionals in SMD water, and in ωB97M-V also in C-PCM and a vacuum, 5 runs (39 atoms): 1,031 to 1,502 s each on 16 vCPUs (AMD EPYC, Intel Xeon).", "def2-TZVPD single points in PySCF, in four functionals in SMD water, and in ωB97M-V also in C-PCM and a vacuum, 2 runs (27 to 28 atoms): 598 to 723 s each on 8 vCPUs (AMD EPYC, Intel Xeon).", "def2-TZVPD single points in PySCF, in four functionals in SMD water, and in ωB97M-V also in C-PCM and a vacuum, 3 runs (3 to 12 atoms): 18 to 158 s each on 4 vCPUs (AMD EPYC, Intel Xeon)."]}